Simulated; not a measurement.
{"formula": "ZnInCrS4", "space_group": "Imma", "property": "lattice thermal conductivity", "of": {"temperature_K": 600}, "method": {"name": "the phonons' Boltzmann equation with three-phonon, four-phonon and isotope scattering but none by spins, and wave-like tunnelling between branches, on forces from r²SCAN", "program": "The DFT code, phono3py 4.13 and FourPhonon 1.3, with our own scripts for the force constants", "known_error": "In our test of r²SCAN near 300 K on 44 crystals that are bonded in three dimensions, it lay typically 13% above single crystals' measured values and 50% above polycrystals', and one in ten was off by a factor of 2. None of those was a metal or a magnet, or held hydrogen."}, "notes": ["The crystal is taken as perfectly ordered, and any mixing of its elements on one kind of site, as in a solid solution, would usually lower the conductivity, and greatly if their masses differ widely.", "The conductivity is a mean over directions, for the perfect lattice as it is at 0 K, whether or not that survives to this temperature.", "The force constants were fitted to the forces in 50 randomly displaced supercells, with Born charges found by perturbation theory with PBEsol+U, on the crystal as relaxed in that, with a U of 2.8 eV on Cr.", "The forces are those of the antiferromagnetic state that was calculated, at 0 K. Heat that the spins carry is left out, and so is their scattering of phonons. That scattering would lower the lattice's part, above all where the spins are disordered. In our test at 300 K, MnF₂, MnO and MnTe, and NiO and Fe₂O₃ with a U, came out at 0.7 to 1.4 times their measured conductivities, but Cr₂O₃ at 3.4 times.", "The strongest bonds set the cubic forces' share, which says little of a loosely held atom.", "The carriers' medians are weighted by the heat that each mode carries, and that of the free path needn't be the product of the other two. These medians follow whichever modes still carry the heat, so more scattering can raise them.", "Branches are counted from the lowest at each wavevector.", "The phonons' mesh has 490 wavevectors, and a listed mode's share of the heat is that of all its equivalent wavevectors together. The modes nearest Γ also stand for the longer waves that the mesh misses, so their shares, and those of the lowest frequencies, depend on the mesh.", "Tunnelling between branches is in the conductivity, and is left out of the shares of the heat and of the medians.", "An element's sites are numbered in the order in which the structure lists them.", "The heat capacity and the diffusivity too are the vibrations' alone.", "Wavevectors q are in the reciprocal axes of the conventional cell.", "The remaining notes are on the crystal's structure and ground state.", "r²SCAN can choose the wrong magnetic order, or give one to a crystal that really has none."], "caution": "The crystal's structure or ground state is in some doubt; see the notes after the results.", "structure": {"cell": {"a": 7.253, "b": 7.317, "c": 10.391}, "sites": [["Zn", "4e", 0, 0.25, 0.6232], ["In", "4a", 0, 0, 0], ["Cr", "4c", 0.25, 0.25, 0.25], ["S", "8h", 0, 0.0231, 0.2511], ["S", "8i", 0.2478, 0.25, 0.0164]], "relaxed_in": "r²SCAN", "starting_structure": "a calculated one from the Alexandria database"}, "values": {"conductivity_W_per_m_K": 3.8, "conductivity_by_axis_W_per_m_K": {"a": 4.3, "b": 3.5, "c": 3.7}, "isotopically_pure_conductivity_W_per_m_K": 3.9, "conductivity_in_100_nm_grains_W_per_m_K": 2.3, "conductivity_by_axis_within_one_100_nm_grain_W_per_m_K": {"a": 2.6, "b": 2.1, "c": 2.0}, "frequency_below_which_heat_is_carried_in_100_nm_grains_cm-1": {"50%": 56, "90%": 185}, "percent_of_heat_by_the_lowest_three_branches_in_100_nm_grains": 67, "lattice_thermal_diffusivity_mm2_per_s": 1.9, "isochoric_heat_capacity_MJ_per_m3_K": 2.05, "heat_carriers": {"median_free_path_nm": 74, "median_speed_km_per_s": 2.8, "median_lifetime_ps": 19, "percent_of_heat_capacity_that_carries_half_the_heat": 0.34}, "frequency_below_which_heat_is_carried_cm-1": {"50%": 42, "90%": 130}, "percent_of_heat_by_frequency_cm-1": {"0 to 40": 47, "40 to 60": 27, "60 to 80": 10, "80 to 100": 4, "100 to 120": 2, "120 to 140": 2, "140 to 160": 2, "160 to 180": 1, "180 to 200": 1, "over 200": 5}, "percent_of_heat_by_branch": {"1": 26, "2": 35, "3": 19, "4": 2, "5": 4, "6": 1, "7 to 42": 13}, "modes_that_carry_the_most_heat": [{"branch": 2, "at": "q = (1/7, 0, 0)", "equivalent_wavevectors": 2, "frequency_cm-1": 22, "speed_km_per_s": 3.3, "lifetime_ps": 110, "percent_of_heat": 3.9}, {"branch": 2, "at": "q = (0, 0, 1/5)", "equivalent_wavevectors": 2, "frequency_cm-1": 21, "speed_km_per_s": 3.2, "lifetime_ps": 120, "percent_of_heat": 3.8}, {"branch": 3, "at": "q = (1/7, 0, 0)", "equivalent_wavevectors": 2, "frequency_cm-1": 37, "speed_km_per_s": 5.5, "lifetime_ps": 36, "percent_of_heat": 3.5}, {"branch": 2, "at": "q = (1/7, 1/7, 0)", "equivalent_wavevectors": 4, "frequency_cm-1": 31, "speed_km_per_s": 3.1, "lifetime_ps": 63, "percent_of_heat": 3.3}, {"branch": 3, "at": "q = (0, 0, 1/5)", "equivalent_wavevectors": 2, "frequency_cm-1": 34, "speed_km_per_s": 5.3, "lifetime_ps": 36, "percent_of_heat": 3.1}, {"branch": 2, "at": "q = (1/7, 1/7, 1/5)", "equivalent_wavevectors": 8, "frequency_cm-1": 37, "speed_km_per_s": 3.0, "lifetime_ps": 34, "percent_of_heat": 3.1}, {"branch": 3, "at": "q = (1/7, 0, 1/5)", "equivalent_wavevectors": 4, "frequency_cm-1": 53, "speed_km_per_s": 5.4, "lifetime_ps": 18, "percent_of_heat": 3.0}, {"branch": 1, "at": "q = (0, 0, 1/5)", "equivalent_wavevectors": 2, "frequency_cm-1": 21, "speed_km_per_s": 3.1, "lifetime_ps": 96, "percent_of_heat": 2.9}], "heat_capacity_weighted_anharmonic_linewidth_percent_of_frequency": 3.1, "cubic_forces_at_classical_thermal_displacements_percent_of_harmonic": 25, "four_phonon_percent_of_heat_carrying_phonons_scattering": 11, "tunnelling_percent_of_conductivity": 7}, "ground_state": {"method": "r²SCAN", "program": "dft", "energy_above_hull_meV_per_atom": 28, "magnetic_order": "antiferromagnetic"}, "notes_on_the_results": {"notes": ["The conductivity would be 12% higher without four-phonon scattering, and unchanged in the relaxation-time approximation.", "Our own correction for the longest sound waves, which phono3py's mesh samples poorly, gives 18% of the conductivity.", "The grains' walls are taken to scatter every phonon. The conductivity in grains includes 0.28 W/(m K) of tunnelling, which was calculated again with the walls' scattering added to the modes' widths. The values by axis within one grain include tunnelling.", "Tunnelling isn't calculated again for the mean values without four-phonon scattering and with one isotope of each element, but is held at 0.28 W/(m K).", "By the fitted force constants, the lowest optical mode at Γ is 68 cm⁻¹, moving the atoms mostly along c, with 77% of its kinetic energy on In and 14% on S (14% on S1); and the lowest mode of the waves that double the cell, at q = (1/2, 0, 1/2), is 51 cm⁻¹, moving the atoms mostly along b, with 72% of its kinetic energy on In and 21% on S (18% on S2). A mode can be low because its atoms are heavy, so these shares needn't show which atom is held most loosely.", "A separate calculation of its harmonic spectrum, by frozen waves, found no imaginary mode at its own wavevectors.", "The remaining notes are on the crystal's structure and ground state.", "Without a U, the gap in r²SCAN of a compound with moments on an open d shell can be several times too narrow."]}, "run_times": {"this_property": ["Drawing of randomly displaced supercells: 2 s on 4 vCPUs (AMD EPYC).", "r²SCAN single point, 54 runs (spin-polarised): from 27 s (84 atoms, 4 k-points) to 3.8 min (140 atoms, 12 k-points) on 16 vCPUs, summing to 58 min.", "PBEsol+U single point (28 atoms, 24 k-points, spin-polarised): 19 s on 4 vCPUs (AMD EPYC).", "PBEsol+U single point (28 atoms, 72 k-points, spin-polarised): 11 s on 16 vCPUs (AMD EPYC).", "PBEsol+U relaxation (28 atoms, 24 k-points, spin-polarised, 5 steps): 17 s on 16 vCPUs (AMD EPYC).", "PBEsol+U single point with band energies, 3 runs (28 atoms, 72 k-points, spin-polarised): from 28 s (bands at 24 k-points) to 40 s (bands at 44 k-points) on 16 vCPUs (AMD EPYC), summing to 1.7 min.", "PBEsol+U DFPT permittivity and Born charges with their ground state (28 atoms, 54 k-points, further k-points of its own for the field's response, spin-polarised): 2.1 min on 16 vCPUs (AMD EPYC).", "phono3py and FourPhonon, phonon Boltzmann transport with three-phonon scattering and randomly sampled four-phonon processes, after a fit of force constants to given forces (14 atoms, 490 three-phonon q-points): 6.4 min on 16 vCPUs (AMD EPYC).", "Together these used 18 vCPU-hours."]}}